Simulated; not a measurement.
{"formula": "Ti3VZn2", "space_group": "P4/mmm", "property": "magnetic moments under pressure", "method": {"name": "r²SCAN, from cells of slightly less and more volume with the shape and atoms relaxed, at 0 K", "program": "dft", "known_error": "In our tests of r²SCAN on three strongly magnetic metals, the net moment's fall with pressure was within 12% of the measured one in two of them, but three times too small in YFe₂, and in 29 crystals whose d ln m/d ln V was 1 or more, another meta-GGA found no magnetic order in half, and typically differed by a factor of two in the rest."}, "notes": ["The remaining notes are on the crystal's structure and ground state.", "r²SCAN can give a metal moments that are too large, or that the real one lacks, and can choose the wrong order."], "caution": "The crystal's structure or ground state is in some doubt; see the notes after the results.", "values": {"log_moment_slope_with_log_volume": 2.4, "hydrostatic_bulk_modulus_GPa": 119}, "structure": {"cell": {"a": 3.149, "c": 9.435}, "sites": [["Ti", "1a", 0, 0, 0], ["Ti", "2g", 0, 0, 0.3329], ["V", "1d", 0.5, 0.5, 0.5], ["Zn", "2h", 0.5, 0.5, 0.1688]], "relaxed_in": "r²SCAN", "starting_structure": "a calculated one from the Alexandria database"}, "ground_state": {"method": "r²SCAN", "program": "dft", "energy_above_hull_meV_per_atom": 3, "magnetic_order": "antiferromagnetic"}, "notes_on_the_results": {"notes": ["With 2% less and more volume (steps of 0.02 in ln V), and the shape and atoms relaxed, in the same magnetic order, the pressure changes by +2.48 and −2.27 GPa, which is a bulk modulus of 119 GPa. Each 1% of volume changes a by 0.35% and c by 0.29%.", "The integral of the spin density's size, which is 0.62 μB per atom, changes by −4.77% when squeezed and by +4.83% when stretched, so d ln m/d ln V is 2.40.", "The remaining notes are on the crystal's structure and ground state.", "In its magnetic order, a distortion strains the crystal by up to 1.7%, which is averaged out in the structure that is given."]}, "run_times": {"this_property": ["r²SCAN relaxation in a fixed cell, 8 runs (24 atoms, 240 k-points, spin-polarised): from 36 s (1 step) to 68 s (3 steps) on 16 vCPUs (AMD EPYC), summing to 6.4 min."]}}